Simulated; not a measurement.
{"formula": "RbGaBP2O8(OH)", "space_group": "P2_1/c", "property": "spin–orbit splittings at the band edges", "method": {"name": "r²SCAN with spin–orbit coupling", "program": "dft", "known_error": "In our tests on 11 semiconductors with no atom heavier than tellurium, r²SCAN's split-off energies were typically 5% under the measured ones (in Carrier and Wei, arXiv:cond-mat/0403409), while its gaps are usually too narrow, and its spin splittings have had only one test against measurement (Sakano et al., arXiv:1205.3005)."}, "notes": ["The bands, and so the gap, were made self-consistent with spin–orbit coupling, with no atom moved.", "The crystal has an inversion, which with time reversal keeps every level twofold, so no band's spins are split.", "Coordinates of k are in the reciprocal axes of the conventional cell.", "The remaining notes are on the crystal's structure and ground state.", "The gap in r²SCAN is typically 20 to 30% too narrow, by our tests."], "values": {"r²SCAN_gap_without_the_coupling_eV": 5.72, "r²SCAN_gap_with_the_coupling_eV": 5.72, "valence_top_at": "zone-boundary point k = (0.5, 0, 0)", "conduction_bottom_at": "Γ", "valence_spin_splitting_meV": 0, "valence_spin_splitting_coefficient_α_eV_Å": 0, "conduction_spin_splitting_meV": 0, "conduction_spin_splitting_coefficient_α_eV_Å": 0}, "structure": {"cell": {"a": 9.356, "b": 8.375, "c": 9.569, "beta": 103.07}, "sites": [["Rb", "4e", 0.1898, 0.106, 0.0607], ["Ga", "4e", 0.2039, 0.6548, 0.934], ["H", "4e", 0.3957, 0.0668, 0.5036], ["B", "4e", 0.3339, 0.0553, 0.6979], ["P", "4e", 0.0711, 0.5628, 0.2075], ["P", "4e", 0.4172, 0.7367, 0.7222], ["O", "4e", 0.0782, 0.5136, 0.8035], ["O", "4e", 0.0812, 0.6606, 0.0758], ["O", "4e", 0.1026, 0.6593, 0.3467], ["O", "4e", 0.189, 0.0753, 0.7284], ["O", "4e", 0.3092, 0.0449, 0.5392], ["O", "4e", 0.3494, 0.6278, 0.8164], ["O", "4e", 0.3505, 0.7147, 0.5638], ["O", "4e", 0.4117, 0.5858, 0.2683], ["O", "4e", 0.4151, 0.2003, 0.7494]], "relaxed_in": "r²SCAN", "starting_structure": "a measured one from the Crystallography Open Database"}, "ground_state": {"method": "r²SCAN", "program": "dft", "energy_above_hull_meV_per_atom": 0, "magnetic_order": "none"}, "notes_on_the_results": {"notes": ["Without the coupling, neither edge is a threefold level that lies clear of the other bands, so no split-off energy is given."]}, "run_times": {"this_property": ["r²SCAN+SOC single point with band energies (60 atoms, 18 k-points, with a search for the band edges over many further k-points): 45 s on 16 vCPUs (AMD EPYC)."]}}